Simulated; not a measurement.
{"formula": "Mn3SiO4F2", "space_group": "Pnma", "property": "electronic permittivity and Born charges", "method": {"name": "HSE06 perturbation theory, with the ions held, on the structure from r²SCAN+U (U = 1.7 eV on Mn), in its magnetic order", "program": "dft", "known_error": "In our tests of HSE06 on 15 magnetic insulators, beside four in which it gave no value or didn't finish, the electronic permittivity was typically 6% from the measured one, and no crystal's mean error was much over 10%, except in two compounds of Eu, whose values were 20 and 51% too high."}, "notes": ["The indices and the reflectance, at normal incidence, hold well below the gap and above the vibrations, and the polarisability is by Clausius and Mossotti's relation. A single permittivity is a mean over directions, and the single index and the reflectance follow from the mean electronic permittivity. The principal indices are listed lowest first, and the birefringence is their spread.", "Tensors have x along a and y in the plane of a and b, and a Born tensor is that of the atom at its site's listed position, with a row for each direction of the field. An element's sites are numbered in the structure's order.", "The structure's stability wasn't tested in HSE06.", "The remaining notes are on the crystal's structure and ground state.", "In our tests on oxides of divalent Mn or Ni, the gap in r²SCAN with a U was mostly too narrow, by up to 1.8 eV.", "r²SCAN+U can choose the wrong magnetic order, or give one to a crystal that really has none."], "values": {"electronic_permittivity": 2.9, "refractive_index": 1.7, "principal_refractive_indices": [1.692, 1.701, 1.713], "birefringence": 0.02, "reflectance_below_the_gap": 0.067, "electronic_polarisability_Å3_per_formula_unit": 11.2, "electronic_permittivity_tensor": [[2.86, 0, 0], [0, 2.89, 0], [0, 0, 2.93]], "born_charges_e": [{"site": "Mn1", "mean": 2.4, "tensor": [[2.71, 0, 0.07], [0, 2.09, 0], [0.08, 0, 2.39]]}, {"site": "Mn2", "mean": 2.34, "tensor": [[2.26, 0.1, 0.02], [0.1, 2.54, 0.18], [0, 0.13, 2.23]]}, {"site": "Si", "mean": 2.95, "tensor": [[2.7, 0, -0.02], [0, 2.76, 0], [0.02, 0, 3.39]]}, {"site": "O1", "mean": -1.88, "tensor": [[-1.44, 0, -0.01], [0, -1.61, 0], [-0.05, 0, -2.6]]}, {"site": "O2", "mean": -1.85, "tensor": [[-2.31, 0, -0.05], [0, -1.49, 0], [-0.06, 0, -1.75]]}, {"site": "O3", "mean": -1.87, "tensor": [[-1.68, -0.27, 0], [-0.27, -2.18, 0], [0, 0.02, -1.75]]}, {"site": "F", "mean": -1.28, "tensor": [[-1.41, 0.05, -0.15], [0.05, -1.23, -0.4], [-0.14, -0.4, -1.2]]}]}, "structure": {"cell": {"a": 10.789, "b": 9.195, "c": 4.87}, "sites": [["Mn", "4c", 0.088, 0.25, 0.0062], ["Mn", "8d", 0.1375, 0.5695, 0.486], ["Si", "4c", 0.2787, 0.25, 0.4218], ["O", "4c", 0.2767, 0.25, 0.754], ["O", "4c", 0.4178, 0.25, 0.2849], ["O", "8d", 0.2091, 0.1096, 0.2794], ["F", "8d", 0.0323, 0.0831, 0.7326]], "relaxed_in": "r²SCAN+U (U = 1.7 eV on Mn)", "starting_structure": "a calculated one from the Materials Project"}, "ground_state": {"method": "r²SCAN+U", "program": "dft", "energy_above_hull_meV_per_atom": 0, "magnetic_order": "antiferromagnetic"}, "run_times": {"this_property": ["HSE06 single point (40 atoms, 6 k-points, spin-polarised): 48 s on 16 vCPUs (AMD EPYC).", "HSE06 DFPT permittivity and Born charges with their ground state (40 atoms, 6 k-points, spin-polarised): 16 min on 32 vCPUs (AMD EPYC).", "Together these used 8.9 vCPU-hours."]}}